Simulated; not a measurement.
{"material": "amorphous Sb₂₇Ge₂₃Te₂₆Se₂₄", "family": "selector and phase-change alloys", "design": {"base": "Te", "second": "Sb", "second_percent": 27, "third": "Se", "third_percent": 24, "fourth": "Ge", "fourth_percent": 23}, "nominal_atomic_percent": {"Ge": 23.0, "Sb": 27.0, "Se": 24.0, "Te": 26.0}, "method": "One cell of this glass, which learned potentials quenched from the melt and DFT then relaxed. One cell's values scatter about the glass's. The melts were cooled under a load, which was chosen to bring six trial glasses near their measured densities. So fast a quench leaves more disorder than a real glass has, and the composition may really crystallise or unmix. VASP then calculated the cells in r²SCAN+rVV10 at one k-point, without spin. A cell counts as relaxed if no force is over 0.15 eV/Å. A learned potential proposes how the ions follow a strain or a field, and directions in which it slides are pinned. That can leave one cell's modulus a fifth too high. The moduli are Voigt's averages, an upper bound. Neighbours are counted within 0.4 Å of the sum of their covalent radii but not across four-membered rings, and their means are over the atoms. The mean bond length averages each kind of bond's median. The formation energy is from the elements' crystals and molecules, whose runs had their own cutoff and k-meshes, with no correction. The electrons' responses are plain r²SCAN's. The spectrum is of independent electrons on a finer mesh, with the empty bands raised by HSE06's shift. Tauc's line is fitted where α is 100,000 to 400,000 per cm. The index is at 1550 nm, from that spectrum alone. The index leaves out the defects' absorption, below the Tauc gap or under 0.25 eV in r²SCAN. A nearly gapless cell's index can be a fifth from the others'.", "check_against_measurements": {"summary": "Against measurements on chalcogenide films and glasses, this method's mean error, and its root-mean-square error in a change, were: density 3% low and 4% (32 cases, and 1 with no value); Young's modulus 14% low and 20% (32 cases); index 7% high and 11% (18 cases); dielectric constant κ 4% high and 24% (8 cases, and 2 with no value); Tauc gap 22% low and 29% (27 cases). Over amorphous materials of all sorts, they were 1% high and 2% for 50 bond lengths, and 1% high and 13% for 53 coordination numbers. Between like materials the Tauc gap did no better than predicting no change. There were too few cases to judge dielectric constant κ. No formation energy or thermal conductivity was compared.", "properties": {"density": {"bar": "met", "least_change_taken_as_resolved": "10%"}, "Young's modulus": {"bar": "missed, with an error in a change of 20%, against a bar of 13% and 44% for predicting no change", "least_change_taken_as_resolved": "22%"}, "refractive index": {"bar": "missed, with an error in a change of 11%, against a bar of 3.5% and 22% for predicting no change", "least_change_taken_as_resolved": "13%"}, "mean bond length": {"bar": "missed, with an error in a change of 2.7% among films, against a bar of 2% and 22% for predicting no change", "least_change_taken_as_resolved": "4%"}, "mean coordination number": {"bar": "missed, with an error in a change of 13% (15% among films), against a bar of 10% and 69% for predicting no change", "least_change_taken_as_resolved": "17%"}}, "failed": {"Tauc gap, between like materials": "an error in a change of 29%, against a bar of 9% and 24% for predicting no change"}}, "atoms_in_the_cell": {"Ge": 22, "Sb": 26, "Se": 23, "Te": 25}, "density_g_per_cm3": 5.554, "youngs_modulus_gpa": 27.452, "mean_coordination": 2.75, "mean_bond_length_angstrom": 2.721, "formation_energy_ev_per_atom": -0.045, "bulk_modulus_gpa": 21.426, "shear_modulus_gpa": 10.67, "failures": [], "structure_from_the_learned_potential": {"cubic_cell_side_angstrom": 14.277, "positions_angstrom": {"Ge": [[12.554, 14.232, 7.73], [9.338, 10.333, 11.949], [8.739, 10.42, 8.541], [10.975, 14.152, 14.134], [0.504, 6.744, 10.381], [3.271, 5.649, 3.28], [13.511, 2.734, 1.206], [3.582, 8.595, 11.711], [12.083, 0.862, 5.437], [8.107, 9.539, 1.463], [3.759, 4.679, 12.316], [11.449, 10.334, 1.02], [7.702, 0.28, 6.781], [1.447, 2.147, 7.26], [11.183, 6.305, 10.453], [4.48, 5.96, 0.043], [4.922, 12.515, 2.916], [5.994, 11.199, 5.945], [3.013, 10.16, 9.858], [11.445, 3.681, 2.096], [2.864, 13.414, 4.076], [10.378, 13.478, 10.57]], "Sb": [[0.066, 1.155, 3.2], [6.589, 13.207, 13.481], [8.803, 6.928, 7.179], [8.115, 2.801, 0.362], [0.796, 4.824, 0.826], [13.422, 12.888, 2.054], [7.294, 4.928, 2.159], [13.999, 9.985, 12.177], [13.021, 6.537, 13.886], [1.467, 3.321, 12.695], [11.235, 5.524, 7.792], [5.308, 9.378, 13.861], [7.151, 14.011, 3.205], [0.023, 4.227, 4.512], [3.716, 5.056, 7.363], [7.186, 4.064, 4.909], [7.302, 5.44, 10.869], [9.68, 3.205, 8.824], [1.172, 6.544, 7.573], [13.992, 0.294, 11.838], [11.156, 7.374, 3.558], [3.026, 0.933, 13.747], [5.113, 1.567, 9.346], [12.391, 8.333, 6.104], [5.113, 11.823, 9.424], [13.598, 11.05, 5.935]], "Se": [[9.844, 9.299, 6.594], [6.197, 1.125, 1.119], [4.774, 4.193, 1.651], [5.558, 10.338, 3.771], [1.435, 11.531, 11.002], [6.831, 10.779, 12.072], [12.281, 12.614, 12.122], [13.705, 3.389, 6.94], [10.038, 9.828, 3.071], [13.291, 5.006, 11.172], [1.019, 13.571, 13.867], [4.472, 12.192, 0.534], [9.655, 4.29, 11.389], [7.536, 0.134, 9.12], [11.873, 1.168, 9.689], [1.415, 7.856, 12.619], [8.697, 6.599, 4.581], [12.482, 1.941, 13.391], [11.608, 4.474, 4.337], [9.826, 8.869, 13.912], [8.127, 12.378, 5.817], [3.953, 13.936, 10.725], [9.285, 0.472, 12.42]], "Te": [[1.373, 11.441, 2.986], [3.281, 7.786, 1.482], [8.821, 8.229, 10.294], [9.624, 1.872, 5.954], [5.787, 2.983, 11.925], [8.507, 12.267, 1.095], [13.419, 8.563, 1.68], [2.766, 1.307, 2.305], [5.689, 1.419, 5.506], [11.658, 12.613, 4.434], [4.039, 12.632, 6.875], [0.892, 13.93, 7.596], [4.223, 6.42, 10.372], [6.837, 6.869, 13.673], [2.387, 3.159, 9.429], [2.87, 3.241, 5.275], [9.921, 1.564, 2.154], [12.101, 11.729, 8.266], [12.913, 8.683, 9.913], [6.319, 9.345, 7.735], [5.226, 6.321, 5.037], [0.751, 7.037, 4.728], [10.443, 5.534, 0.606], [7.048, 4.267, 8.202], [2.202, 9.194, 7.498]]}}, "structure_relaxed_by_dft": {"cubic_cell_side_angstrom": 14.295, "positions_angstrom": {"Ge": [[12.589, 14.207, 7.881], [9.435, 10.383, 11.814], [8.672, 10.411, 8.494], [11.108, 14.124, 14.138], [0.485, 6.749, 10.293], [3.475, 5.77, 3.414], [13.401, 2.739, 1.138], [3.543, 8.602, 11.597], [12.229, 0.911, 5.57], [8.176, 9.432, 1.536], [3.774, 4.797, 12.43], [11.5, 10.339, 0.831], [7.692, 0.253, 6.88], [1.707, 1.652, 7.072], [11.217, 6.425, 10.641], [4.503, 6.123, 0.125], [4.84, 12.483, 2.941], [5.87, 11.217, 5.995], [2.956, 10.167, 9.779], [11.425, 3.67, 2.24], [2.765, 13.384, 4.093], [10.301, 13.388, 10.59]], "Sb": [[0.02, 1.139, 3.117], [6.631, 13.178, 13.495], [8.878, 6.933, 6.998], [8.124, 2.627, 0.424], [0.721, 4.794, 0.706], [13.449, 12.835, 2.03], [7.29, 4.834, 2.14], [14.015, 9.91, 12.209], [12.932, 6.481, 13.768], [1.49, 3.387, 12.562], [11.26, 5.602, 7.942], [5.147, 9.434, 13.741], [7.107, 13.982, 3.253], [0.111, 4.074, 4.524], [3.694, 5.11, 7.325], [7.309, 4.053, 4.944], [7.396, 5.417, 11.022], [9.621, 3.3, 8.837], [1.134, 6.55, 7.555], [13.898, 0.499, 11.584], [11.413, 7.325, 3.534], [2.965, 1.023, 13.69], [5.262, 1.665, 9.563], [12.438, 8.425, 6.094], [5.054, 11.901, 9.454], [13.519, 11.165, 5.989]], "Se": [[9.827, 9.322, 6.531], [6.135, 1.097, 1.218], [4.76, 4.255, 1.681], [5.439, 10.304, 3.846], [1.538, 11.455, 11.206], [6.962, 10.985, 11.924], [12.381, 12.702, 12.046], [13.97, 3.161, 6.905], [10.263, 9.752, 2.957], [13.385, 4.911, 10.985], [0.923, 13.753, 13.689], [4.417, 12.134, 0.564], [9.667, 4.229, 11.467], [7.551, 14.226, 9.204], [11.636, 1.169, 9.719], [1.411, 7.794, 12.531], [8.926, 6.691, 4.366], [12.251, 2.046, 13.415], [11.669, 4.391, 4.505], [9.768, 8.919, 13.829], [8.016, 12.362, 5.816], [4.099, 13.986, 10.968], [9.232, 0.304, 12.531]], "Te": [[1.29, 11.345, 3.077], [3.33, 8.116, 1.338], [8.779, 8.258, 10.272], [9.693, 1.766, 6.056], [5.809, 3.062, 12.189], [8.444, 12.237, 1.217], [13.538, 8.604, 1.371], [2.714, 1.275, 2.29], [5.682, 1.554, 5.652], [11.655, 12.707, 4.383], [3.94, 12.731, 6.874], [0.771, 13.903, 8.653], [4.289, 6.399, 10.395], [6.875, 7.017, 13.797], [2.578, 3.105, 9.194], [3.067, 3.542, 5.0], [9.972, 1.465, 2.243], [11.699, 11.774, 8.145], [12.952, 8.738, 9.85], [6.217, 9.36, 7.795], [5.588, 6.416, 4.966], [0.695, 7.04, 4.697], [10.468, 5.566, 0.73], [6.924, 4.318, 8.323], [2.146, 9.227, 7.409]]}}, "run_times": ["melt and quench on a learned NEP in LAMMPS, and an anneal on PET-MAD-S 1.6, 6 runs (96 to 104 atoms): 1,090 to 1,253 s each on 4 vCPUs (AMD EPYC).", "r²SCAN+rVV10 relaxation in VASP, 6 runs (96 to 104 atoms): 453 to 3,054 s each on 16 vCPUs (AMD EPYC).", "r²SCAN response to a field in VASP, with no result, 2 runs: 3,677 to 15,307 s each on 16 vCPUs (AMD EPYC, Intel Xeon).", "r²SCAN+rVV10 elastic constants in VASP, 6 runs (96 to 104 atoms): 642 to 1,250 s each on 16 vCPUs (AMD EPYC, Intel Xeon).", "HSE06 levels in VASP, 4 runs (96 to 104 atoms): 164 to 304 s each on 16 vCPUs (AMD EPYC, Intel Xeon).", "r²SCAN optical spectrum in VASP, 4 runs (96 to 104 atoms): 529 to 835 s each on 16 vCPUs (AMD EPYC, Intel Xeon).", "r²SCAN response to a field in VASP, 2 runs (96 to 104 atoms): 4,219 to 6,132 s each on 16 vCPUs (AMD EPYC).", "r²SCAN+rVV10 force constants in VASP (104 atoms): 442 s on 16 vCPUs (Intel Xeon)."]}